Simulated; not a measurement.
{"formula": "Ba2CuWO6", "space_group": "I4/mmm", "property": "magnetic ground state among collinear orders", "method": {"name": "r²SCAN+U (U = 3 eV on Cu and 3 eV on W)", "program": "dft", "known_error": "It can choose the wrong order, or give one to a crystal that really has none, and on three antiferromagnets of divalent Cu in our tests, r²SCAN with a U made the strongest coupling 1.3 to 1.9 times the measured one. Its competing phases and elements may have used one too. Put on one zero, their energies agreed within 0.13 meV per atom in nine of ten, but about one magnetic run in fifty ended in another state."}, "notes": ["The moments are spins alone, and a site's is that within a sphere whose radius is about 0.4 of its atom's shortest bond.", "A label such as O2 counts that element's sites, in the structure's order.", "The values with spin–orbit coupling rest on a further run, with no atom moved and the spins started along c. All the others leave it out.", "A measured crystal that otherwise matches it is reported with a distortion to a lower symmetry, which the calculated one lacks.", "In our tests on ten oxides and oxychlorides of divalent Cu, the gap in r²SCAN with a U missed measured ones by 0.4 eV on average, and was from 1.0 too narrow to 0.4 too wide."], "caution": "Some of these results are doubtful; see the notes after them.", "values": {"magnetic_order": "antiferromagnetic", "kind_of_order_is_decided_in_this_method": true, "net_moment_μB_per_formula_unit": 0.0, "site_moments_μB": {"Cu": [0.73, -0.73], "O2": [0.05, -0.05]}, "with_spin_orbit": {"sizes_of_spin_moments_μB": {"Cu": 0.73}}, "without_it_on_the_same_k_points": {"sizes_of_spin_moments_μB": {"Cu": 0.73}}, "list_of_orders": [{"order": "the ground state's order (spins opposed in half of the Cu–Cu pairs at 5.56 Å and half at 5.87 Å)", "energy_meV_per_magnetic_atom": -20}, {"order": "spins opposed in all of the Cu–Cu pairs at 5.56 Å and half at 5.87 Å", "energy_meV_per_magnetic_atom": -0.1}, {"order": "parallel spins", "energy_meV_per_magnetic_atom": 0}, {"order": "spins opposed in none of the Cu–Cu pairs at 5.56 Å and all at 5.87 Å", "energy_meV_per_magnetic_atom": 0.0}]}, "structure": {"cell": {"a": 5.557, "c": 8.74}, "sites": [["Ba", "4d", 0, 0.5, 0.25], ["Cu", "2a", 0, 0, 0], ["W", "2b", 0, 0, 0.5], ["O", "4e", 0, 0, 0.2811], ["O", "8h", 0.2543, 0.2543, 0]], "relaxed_in": "r²SCAN+U (U = 3 eV on Cu and 3 eV on W)", "starting_structure": "a measured one from the Crystallography Open Database"}, "measured": ["The measured magnetic order is antiferromagnetic, in a columnar pattern, k = (0, 1/2, 1/2), at low temperature, for the crystal whose published structure has space group I4/m (quoted by Mustonen et al., arXiv:1812.05619, 2018).", "A real order can be non-collinear, or repeat over a longer distance than any of the few arrangements that are calculated."], "ground_state": {"method": "r²SCAN+U", "program": "dft", "energy_above_hull_meV_per_atom": 4}, "notes_on_the_results": {"notes": ["By their coarse meshes of k-points, the list's energies can be several meV off.", "The crystal's relaxation began in space group I4/m with 10 atoms in the primitive cell, and ended within 0.03 Å of the higher symmetry of space group I4/mmm.", "Spins are opposed in half of the Cu–Cu pairs at 5.56 Å and in half at 5.88 Å. The spins form alternating (101) layers, 4.7 Å apart.", "This is the lowest state found from five collinear starts. The list's distances and energies, per Cu, are from rougher runs with fewer k-points, on the structure relaxed from parallel spins. With the two compared states relaxed and with the full k-points, this state lies 21 meV per Cu below parallel spins. The list leaves out the state without moments, which lies at +646.", "The electrons with a U may settle in several states, and this is the lowest that a search found in this cell."]}}